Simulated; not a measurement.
{"material": "HfO2 with Y on 6.25% of the cation sites and compensating vacancies on 1.56% of the O sites, as a (111) film at -1% biaxial strain", "wanted": "its permittivity, stiffness and piezoelectric constants", "series": ["Fluorite oxides with 2 Y on cation sites and 1 anion vacancy, in a cell of 32 formula units, as a (111) film at -1% strain: the host changes", "HfO2 with 2 X on cation sites and 1 anion vacancy, in a cell of 32 formula units, as a (111) film at -1% strain: the element X changes", "HfO2 with 2 Y on cation sites and 1 anion vacancy, in a cell of 32 formula units, as a (111) film: the strain changes"], "method": "Plane-wave PAW DFT in our DFT code, at 0 K, in a neutral periodic cell of 32 formula units, Hf30Y2O63, with a smooth cutoff centred at 570 eV (510 in HSE06). Structures were searched with the learned potential PET-MAD, and relaxed on the forces of r²SCAN+rVV10. The cations are in one fixed quasi-random arrangement. Vacancies and guest anions are on the lowest sites that a search of each stress-free phase found. The search for the tetragonal phase leans against forms in which Hf and Zr lose their eighth bond, so such a form can lie lower. The film is a bulk cell with no surfaces, whose plane is held at this strain from the same composition's stress-free polar phase (positive is tensile). It can stretch and shear out of that plane. The other phases are clamped to that plane, each in the lowest of the orientations that fit it best. One that wasn't found may last in an orientation that fits less well. Values in r²SCAN, PBEsol and LDA are each relaxed again in that functional, on its own lattice. Gaps are between the last filled and the first empty level on four k-points that include Γ, after a search for lower electronic states, and HSE06's are on the r²SCAN+rVV10 structures. Optical permittivities and Born charges are by perturbation theory, on k-points that our DFT code refines. The ions' harmonic response, the stiffness and the Berry phases are by finite differences on the k-point (¼, ¼, ¼).", "definitions": "Permittivities are relative and at fixed strain, stiffnesses are at fixed field, and piezoelectric constants are the proper ones. All are those of one domain, with no part from moving walls, hopping defects or a change of phase. Axes 1, 2 and 3 are x, y and z, which lie along or near each cell's a, b and c. In the polar phase a is the long axis, and c points along the polarisation as counted from the fluorite structure. The tetragonal phase has a cell like the fluorite's, and its fourfold axis is that of its largest shift, which is usually a. d33f is along the normal of the film, with the plane across it clamped. A mean is a third of the trace. Stiffnesses are the slopes of the stress in the strained state, and C13 is that of σ3. The effective polar frequency is that at which one vibration with all the Born charges' strength would give the ions' part of the permittivity. The shifts are means along axis 3, for a field or a strain along it, and linearity is tested only there. Coordinations are Hoppe's effective ones.", "known_errors": ["Mean errors of r²SCAN+rVV10 against measurements at room temperature, with marks that were set beforehand: monoclinic and polar fluorites' static permittivity, 17% on 4 values (mark 25%); bulk yttria-stabilised zirconia's static permittivity, 21% on 4 values (mark 20%) and 44% on 1 change with doping, which misses; doped tetragonal and cubic films' static permittivity, 41% on 6 values (mark 25%), which misses; yttria-stabilised zirconia's optical permittivity, 9% on 1 value (mark 10%).", "For HfO2 and its alloys alone, the sizes were off by these amounts: static permittivity −31 to +145% (8 values).", "For ZrO2 and its alloys alone, the sizes were off by these amounts: static permittivity −11 to +27% (6 values); optical permittivity +9% (1 value).", "Laboratories differ by up to about half on these permittivities. Stiffnesses, piezoelectric constants, strained films and uncompensated vacancies weren't checked against measurements.", "Against denser k-meshes, in one or two doped cells, the semilocal permittivities, stiffnesses and e33 moved by 0.2% at most, and the shears' e by under 2%, but the one k-point splits tetragonal HfO2's two equal principal values by up to 6%.", "In 16 polar cells VASP, along our DFT code's patterns of shifts, differed on average by 2.9% in the ions' part of ε33, 3.7% in e33 and 0.6% in C33.", "In 3 doped hafnias, the standard deviation between two or three quasi-random arrangements was 0 to 2% in the monoclinic phase's mean static permittivity, 1 to 5% in the polar one's, 18 to 39% in the tetragonal one's and 7 to 43% in e33.", "In 5 doped zirconias, the standard deviation between two or three quasi-random arrangements was 0 to 1% in the monoclinic phase's mean static permittivity, 1 to 10% in the polar one's, 2 to 7% in the tetragonal one's and 3 to 32% in e33."], "doubts": ["Some of these results are doubtful; see the notes after them."], "phases": {"polar orthorhombic (Pca2₁)": {"mean_static_permittivity": {"r²SCAN+rVV10": 20.4, "r²SCAN": 21.0, "PBEsol": 21.7, "LDA": 20.6}, "static_permittivity_normal_to_the_film": {"r²SCAN+rVV10": 20.8, "r²SCAN": 21.5, "PBEsol": 22.1, "LDA": 21.0}, "static_permittivity_11_22_33": {"r²SCAN+rVV10": [18.1, 21.6, 21.4], "r²SCAN": [18.6, 22.3, 22.0], "PBEsol": [19.3, 23.3, 22.4], "LDA": [18.4, 22.2, 21.3]}, "mean_optical_permittivity": {"r²SCAN+rVV10": 4.67, "r²SCAN": 4.65, "PBEsol": 5.07, "LDA": 5.09}, "e33_C_per_m2": {"r²SCAN+rVV10": -1.42, "r²SCAN": -1.24, "PBEsol": -1.33, "LDA": -1.52}, "e31_C_per_m2": {"r²SCAN+rVV10": -1.11, "r²SCAN": -1.29, "PBEsol": -1.07, "LDA": -0.86}, "e32_C_per_m2": {"r²SCAN+rVV10": -1.38, "r²SCAN": -1.35, "PBEsol": -1.32, "LDA": -1.32}, "e15_C_per_m2": {"r²SCAN+rVV10": -0.13, "r²SCAN": -0.18, "PBEsol": -0.13, "LDA": -0.07}, "e24_C_per_m2": {"r²SCAN+rVV10": 0.64, "r²SCAN": 0.63, "PBEsol": 0.68, "LDA": 0.71}, "d33f_pm_per_V": {"r²SCAN+rVV10": -2.29, "r²SCAN": -2.45, "PBEsol": -2.22, "LDA": -1.91}, "C11_C22_C33_GPa": {"r²SCAN+rVV10": [412, 406, 400], "r²SCAN": [395, 405, 403], "PBEsol": [393, 388, 384], "LDA": [427, 407, 397]}, "C23_C13_C12_GPa": {"r²SCAN+rVV10": [137, 132, 168], "r²SCAN": [136, 124, 159], "PBEsol": [134, 130, 163], "LDA": [143, 146, 182]}, "C44_C55_C66_GPa": {"r²SCAN+rVV10": [93, 92, 130], "r²SCAN": [92, 86, 126], "PBEsol": [86, 85, 123], "LDA": [91, 93, 132]}, "gap_eV": {"r²SCAN+rVV10": 3.79, "r²SCAN": 3.89, "PBEsol": 3.39, "LDA": 3.34, "HSE06": 4.91}, "lattice_constants_A": {"r²SCAN+rVV10": [5.217, 5.017, 5.065], "r²SCAN": [5.232, 5.029, 5.08], "PBEsol": [5.213, 5.016, 5.063], "LDA": [5.167, 4.975, 5.019]}, "what_explains_them_in_r²SCAN+rVV10": {"angles_deg": [89.1, 89.3, 89.4], "volume_per_cation_site_A3": 33.13, "density_g_per_cm3": 10.244, "by_element": {"Y": {"coordination": 6.4, "bond_A": 2.246, "bader_charge_e": 2.23, "mean_born_charge_e": 3.97, "shift_against_O_pm_per_MV_per_cm": 0.88, "shift_against_O_pm_per_percent_of_strain": -1.74}, "Hf": {"coordination": 6.7, "bond_A": 2.123, "bader_charge_e": 2.72, "mean_born_charge_e": 5.17, "shift_against_O_pm_per_MV_per_cm": 0.69, "shift_against_O_pm_per_percent_of_strain": -1.01}, "O": {"coordination": 3.4, "bond_A": 2.127, "bader_charge_e": -1.37, "mean_born_charge_e": -2.59}}, "mean_stress_in_the_plane_GPa": -3.8, "anions'_mean_polar_shift_A": 0.278, "vacancies'_and_guest_anions'_sites": [{"what": "anion vacancy", "bonded_sites": ["Hf", "Hf", "Y"], "nearest_dopant_A": 2.0}], "effective_polar_frequency_per_cm": 313, "ions'_part_of_the_permittivity_33": {"linear": 16.8, "between fields of ±1 MV/cm": 16.8}, "with_the_ions_clamped": {"e33_C_per_m2": 0.58, "C33_GPa": 454}, "ions'_part_of_e33_C_per_m2": {"linear": -2.0, "between strains of ±0.5%": -2.0}}}, "tetragonal (P4₂/nmc)": {"orientation": "It has its fourfold axis at about 55° to the film's normal.", "mean_static_permittivity": {"r²SCAN+rVV10": 29.6, "r²SCAN": 30.8, "PBEsol": 30.8, "LDA": 31.1}, "static_permittivity_normal_to_the_film": {"r²SCAN+rVV10": 28.7, "r²SCAN": 29.7, "PBEsol": 30.4, "LDA": 29.7}, "static_permittivity's_principal_values": {"r²SCAN+rVV10": [20.3, 31.0, 37.6], "r²SCAN": [20.5, 32.2, 39.6], "PBEsol": [21.7, 32.7, 38.1], "LDA": [21.3, 31.8, 40.3]}, "mean_optical_permittivity": {"r²SCAN+rVV10": 4.69, "r²SCAN": 4.66, "PBEsol": 5.09, "LDA": 5.13}, "gap_eV": {"r²SCAN+rVV10": 4.99, "r²SCAN": 5.01, "PBEsol": 4.4, "LDA": 4.36, "HSE06": 6.16}, "lattice_constants_A": {"r²SCAN+rVV10": [5.081, 5.136, 5.075], "r²SCAN": [5.093, 5.159, 5.088], "PBEsol": [5.078, 5.132, 5.074], "LDA": [5.037, 5.076, 5.031]}, "share_of_Hf_and_Zr_with_eight_bonds_of_those_that_vacancies_allow": {"r²SCAN+rVV10": 0.57, "r²SCAN": 0.5, "PBEsol": 0.53, "LDA": 0.61}, "what_explains_them_in_r²SCAN+rVV10": {"angles_deg": [87.7, 90.7, 89.6], "volume_per_cation_site_A3": 33.08, "density_g_per_cm3": 10.26, "by_element": {"Y": {"coordination": 7.5, "bond_A": 2.305, "bader_charge_e": 2.26, "mean_born_charge_e": 3.98, "shift_against_O_pm_per_MV_per_cm": 1.04}, "Hf": {"coordination": 6.7, "bond_A": 2.134, "bader_charge_e": 2.73, "mean_born_charge_e": 5.21, "shift_against_O_pm_per_MV_per_cm": 1.18}, "O": {"coordination": 3.4, "bond_A": 2.143, "bader_charge_e": -1.37, "mean_born_charge_e": -2.61}}, "mean_stress_in_the_plane_GPa": -1.9, "anions'_mean_tetragonal_shift_along_a_b_c_A": [0.01, 0.23, 0.05], "vacancies'_and_guest_anions'_sites": [{"what": "anion vacancy", "bonded_sites": ["Hf", "Hf", "Hf", "Hf"], "nearest_dopant_A": 4.1}], "effective_polar_frequency_per_cm": 248, "ions'_part_of_the_permittivity_33": {"linear": 29.0, "between fields of ±1 MV/cm": 29.3}}}, "monoclinic (P2₁/c)": {"not_found": "It distorted past our own limits for counting it as that phase. It ended 0.33 Å rms from the pure monoclinic phase, with 5 atoms over 0.7 Å from its sites, and 43% of the way to the polar phase."}}, "changes": {"from": "HfO2 with Y on 6.25% of the cation sites and compensating vacancies on 1.56% of the O sites, as a (111) film at 0% biaxial strain", "the polar phase's static permittivity normal to the film": {"r²SCAN+rVV10": 0.0, "r²SCAN": 0.0, "PBEsol": 0.0, "LDA": 0.0, "methods_agree_on_the_sign": "too close to tell"}, "the polar phase's e33, in C/m²": {"r²SCAN+rVV10": -0.14, "r²SCAN": -0.09, "PBEsol": -0.13, "LDA": -0.18, "methods_agree_on_the_sign": "yes"}, "the polar phase's d33 with its plane clamped, in pm/V": {"r²SCAN+rVV10": -0.53, "r²SCAN": -0.54, "PBEsol": -0.57, "LDA": -0.56, "methods_agree_on_the_sign": "yes"}, "the tetragonal phase's static permittivity normal to the film, with its fourfold axis at about 55° to the film's normal": {"r²SCAN+rVV10": -9.7, "r²SCAN": -11.5, "PBEsol": -10.3, "LDA": -2.9, "methods_agree_on_the_sign": "yes", "note": "In at least one method the other case's tetragonal cell is far from its pure phase."}}, "r²SCAN+rVV10_structure_of_the_polar_phase": {"cell_A": [[10.433, 0.066, 0.085], [0.049, 10.034, 0.085], [0.049, 0.066, 10.129]], "fractional_positions": {"Y": "0.9887 0.9968 0.9966; 0.7643 0.4867 0.7430", "Hf": "0.9843 0.9912 0.5016; 0.0179 0.7559 0.7508; 0.0189 0.7584 0.2504; 0.9841 0.4910 0.9996; 0.9847 0.4912 0.4969; 0.0155 0.2580 0.7501; 0.0181 0.2606 0.2517; 0.7655 0.9859 0.7469; 0.7682 0.9940 0.2538; 0.7409 0.7686 0.0187; 0.7350 0.7602 0.4971; 0.7666 0.4904 0.2499; 0.7335 0.2583 0.0019; 0.7337 0.2558 0.4979; 0.4844 0.9925 0.9968; 0.4829 0.9944 0.4967; 0.4997 0.7644 0.7422; 0.5151 0.7589 0.2491; 0.4860 0.4905 0.0037; 0.4862 0.4879 0.5028; 0.5162 0.2554 0.7521; 0.5164 0.2587 0.2507; 0.2603 0.9917 0.7496; 0.2662 0.9907 0.2479; 0.2339 0.7569 0.9995; 0.2317 0.7578 0.4980; 0.2672 0.4868 0.7499; 0.2679 0.4905 0.2519; 0.2328 0.2621 0.0042; 0.2334 0.2578 0.4998", "O": "0.8602 0.8464 0.8736; 0.8818 0.8491 0.6252; 0.8706 0.8550 0.3777; 0.8780 0.8502 0.1336; 0.9311 0.5927 0.8225; 0.8215 0.5911 0.5542; 0.9366 0.5861 0.3114; 0.8120 0.5870 0.0620; 0.8739 0.3432 0.8786; 0.8841 0.3502 0.6210; 0.8675 0.3548 0.3750; 0.8828 0.3574 0.1270; 0.9301 0.0844 0.7972; 0.8111 0.0820 0.5629; 0.9345 0.0903 0.3204; 0.8107 0.0932 0.0779; 0.6177 0.8609 0.8733; 0.6281 0.8915 0.6248; 0.6161 0.8931 0.3749; 0.6315 0.9019 0.1268; 0.5800 0.6478 0.5909; 0.6853 0.6632 0.3171; 0.5714 0.6591 0.0684; 0.6144 0.3892 0.8778; 0.6275 0.3824 0.6205; 0.6188 0.3963 0.3737; 0.6329 0.3939 0.1267; 0.6784 0.1481 0.8274; 0.5651 0.1552 0.5708; 0.6813 0.1607 0.3215; 0.5610 0.1614 0.0695; 0.3639 0.8557 0.8725; 0.3781 0.8555 0.6197; 0.3669 0.8537 0.3722; 0.3868 0.8545 0.1209; 0.4479 0.5893 0.8226; 0.3242 0.5933 0.5744; 0.4358 0.5902 0.3232; 0.3199 0.5903 0.0726; 0.3685 0.3546 0.8756; 0.3823 0.3521 0.6257; 0.3703 0.3551 0.3775; 0.3816 0.3537 0.1271; 0.4332 0.0828 0.8146; 0.3147 0.0889 0.5693; 0.4336 0.0887 0.3179; 0.3173 0.0874 0.0661; 0.1212 0.8856 0.8683; 0.1320 0.8943 0.6222; 0.1174 0.8952 0.3745; 0.1401 0.8879 0.1282; 0.1885 0.6550 0.8193; 0.0691 0.6571 0.5702; 0.1846 0.6585 0.3222; 0.0643 0.6617 0.0669; 0.1192 0.3949 0.8753; 0.1346 0.3945 0.6262; 0.1200 0.3946 0.3753; 0.1343 0.4032 0.1269; 0.1795 0.1566 0.8266; 0.0662 0.1608 0.5669; 0.1867 0.1608 0.3201; 0.0710 0.1722 0.0777"}}, "notes_on_the_results": {"doubts": ["In every method the tetragonal cell has distorted with the cell's own period, and only 50 to 61% of the Hf and Zr that could have eight bonds keep them. That can halve its permittivity."]}, "run_times": ["one phase's search with PET-MAD, and its r²SCAN+rVV10 relaxations in our DFT code, 3 runs (95 atoms): 756 to 1,658 s each on 4 vCPUs (AMD EPYC).", "one phase's search with PET-MAD, and its r²SCAN+rVV10 relaxations in our DFT code, 3 runs (95 atoms): 1,033 to 1,772 s each on 8 vCPUs (AMD EPYC).", "one phase's r²SCAN+rVV10 relaxations in our DFT code as a clamped film, with starts and steps from PET-MAD, 3 runs (95 atoms): 134 to 429 s each on 8 vCPUs (AMD EPYC, Intel Xeon).", "r²SCAN+rVV10 relaxations and responses to fields and strains, for 2 phases, in our DFT code (95 atoms): 2,624 s on 16 vCPUs (AMD EPYC).", "the phases relaxed again in r²SCAN, in our DFT code, with steps from PET-MAD (95 atoms): 487 s on 8 vCPUs (Intel Xeon).", "r²SCAN relaxations and responses to fields and strains, for 2 phases, in our DFT code (95 atoms): 1,221 s on 16 vCPUs (AMD EPYC).", "the phases relaxed again in PBEsol, in our DFT code, with steps from PET-MAD (95 atoms): 116 s on 8 vCPUs (Intel Xeon).", "PBEsol relaxations and responses to fields and strains, for 2 phases, in our DFT code (95 atoms): 2,734 s on 16 vCPUs (Intel Xeon).", "the phases relaxed again in LDA, in our DFT code, with steps from PET-MAD (95 atoms): 170 s on 8 vCPUs (Intel Xeon).", "LDA relaxations and responses to fields and strains, for 2 phases, in our DFT code (95 atoms): 931 s on 16 vCPUs (AMD EPYC).", "HSE06 single points in our DFT code, with a search for lower electronic states (95 atoms): 23 s on one H100."]}